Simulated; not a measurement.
{"material": "amorphous Nb₁₅Ta₅Te₈₀ oxide", "family": "optical oxide films and glasses", "design": {"base": "Te", "second": "Nb", "second_percent": 15, "third": "Ta", "third_percent": 5, "fourth": null, "fourth_percent": 0}, "nominal_atomic_percent": {"Nb": 4.84, "O": 67.74, "Ta": 1.61, "Te": 25.81}, "method": "One cell of this glass, which learned potentials quenched from the melt and DFT then relaxed. One cell's values scatter about the glass's. Springs kept the hot anions from pairing. So fast a quench leaves more disorder than a real glass has, and the composition may really crystallise or unmix. VASP then calculated the cells in r²SCAN+rVV10 at one k-point, without spin. A cell counts as relaxed if no force is over 0.15 eV/Å. A learned potential proposes how the ions follow a strain or a field, and directions in which it slides are pinned. That can leave one cell's modulus a fifth too high. The moduli are Voigt's averages, an upper bound. Neighbours are counted within 1.32 times the cation's usual distance to its three nearest anions, and their means are over the cations. The mean bond length averages each kind of bond's median. The formation energy is from the elements' crystals and molecules, whose runs had their own cutoff and k-meshes, with no correction. The electrons' responses are plain r²SCAN's. The spectrum is of independent electrons on a finer mesh, with the empty bands raised by HSE06's shift. Tauc's line is fitted where α is 30,000 to 200,000 per cm, and no gap is given where it ends well below the cells' lowest transitions. The index is at 633 nm, from ε∞ in a finite field, with that spectrum's dispersion.", "check_against_measurements": {"summary": "Against measurements on dense films and bulk glasses of oxides and oxynitrides, this method's mean error, and its root-mean-square error in a change, were: density 1% low and 5% (45 cases); Young's modulus 18% low and 21% (29 cases); index 1% high and 3% (34 cases); dielectric constant κ 3% low and 37% (76 cases); Tauc gap 13% low and 23% (31 cases, and 1 with no value). Over amorphous materials of all sorts, they were 1% high and 2% for 50 bond lengths, and 1% high and 13% for 53 coordination numbers. No formation energy or thermal conductivity was compared.", "properties": {"density": {"bar": "met", "least_change_taken_as_resolved": "12%"}, "Young's modulus": {"bar": "missed, with an error in a change of 21% (23% among films), against a bar of 11% and 64% for predicting no change", "least_change_taken_as_resolved": "26%"}, "refractive index": {"bar": "missed, with an error in a change of 4.1% among films, against a bar of 3.5% and 19% for predicting no change", "least_change_taken_as_resolved": "7%"}, "dielectric constant κ": {"bar": "missed, with an error in a change of 37% (45% among films), against a bar of 15% and 90% for predicting no change", "least_change_taken_as_resolved": "57%"}, "Tauc gap": {"bar": "missed, with an error in a change of 23%, against a bar of 9% and 39% for predicting no change", "least_change_taken_as_resolved": "26%"}, "mean bond length": {"bar": "missed, with an error in a change of 2.7% among films, against a bar of 2% and 22% for predicting no change", "least_change_taken_as_resolved": "4%"}, "mean coordination number": {"bar": "missed, with an error in a change of 13% (15% among films), against a bar of 10% and 69% for predicting no change", "least_change_taken_as_resolved": "17%"}}}, "atoms_in_the_cell": {"Nb": 5, "O": 70, "Ta": 3, "Te": 25}, "density_g_per_cm3": 5.599, "youngs_modulus_gpa": 58.283, "mean_coordination": 4.485, "mean_bond_length_angstrom": 1.968, "formation_energy_ev_per_atom": -1.591, "static_dielectric_constant": 27.05, "refractive_index": 2.194, "tauc_gap_ev": 3.387, "bulk_modulus_gpa": 40.395, "shear_modulus_gpa": 23.137, "electronic_dielectric_constant": 4.529, "hse06_gap_between_levels_at_gamma_ev": 3.437, "failures": [], "structure_from_the_learned_potential": {"cubic_cell_side_angstrom": 11.536, "positions_angstrom": {"Nb": [[8.601, 7.602, 6.767], [9.297, 0.896, 2.848], [6.281, 0.3, 4.858], [9.826, 10.846, 5.9], [4.327, 2.278, 2.322]], "O": [[7.358, 6.837, 5.497], [3.016, 8.232, 4.965], [1.966, 10.665, 5.06], [0.605, 6.885, 3.872], [6.763, 10.583, 1.282], [2.102, 5.263, 2.214], [0.35, 4.668, 8.736], [4.748, 10.472, 5.468], [5.142, 3.309, 7.658], [5.13, 8.555, 6.979], [10.169, 7.188, 5.584], [6.145, 2.191, 5.489], [9.156, 0.326, 7.22], [4.128, 3.576, 3.51], [4.251, 6.222, 0.643], [11.24, 9.715, 10.058], [11.078, 9.453, 4.323], [4.731, 0.694, 0.671], [8.61, 6.185, 1.304], [8.417, 8.722, 10.495], [2.629, 10.396, 0.258], [9.461, 11.35, 11.415], [9.624, 2.769, 3.608], [3.044, 4.113, 9.969], [9.088, 10.505, 2.645], [7.344, 7.321, 8.211], [4.18, 9.621, 2.166], [6.628, 9.978, 8.772], [8.156, 0.418, 4.564], [5.3, 2.963, 10.299], [7.531, 4.353, 6.219], [6.443, 0.045, 6.845], [9.654, 3.363, 9.172], [8.752, 5.368, 3.885], [1.921, 2.282, 8.363], [3.409, 5.157, 7.591], [6.309, 6.673, 3.081], [2.194, 5.197, 5.076], [2.065, 7.884, 1.368], [7.921, 3.695, 11.313], [0.855, 2.677, 10.675], [6.598, 9.909, 3.909], [2.446, 1.78, 5.539], [1.805, 11.359, 9.33], [5.451, 0.979, 3.373], [2.477, 9.501, 7.456], [2.931, 0.83, 2.817], [11.152, 4.281, 5.173], [11.371, 10.34, 6.747], [6.982, 6.221, 10.575], [10.979, 0.842, 1.884], [6.414, 8.011, 0.87], [8.595, 9.315, 5.91], [3.031, 2.859, 0.941], [8.174, 1.604, 1.712], [3.93, 0.48, 7.634], [10.69, 0.977, 9.341], [4.926, 5.786, 5.416], [7.145, 4.313, 8.737], [10.958, 5.029, 2.365], [7.796, 1.312, 9.558], [1.245, 2.977, 3.432], [0.431, 7.46, 8.579], [9.709, 6.042, 7.703], [5.87, 3.055, 1.433], [9.63, 8.682, 8.123], [10.574, 0.919, 4.922], [11.323, 2.399, 7.021], [4.164, 9.908, 9.341], [0.147, 9.814, 1.232]], "Ta": [[5.146, 10.431, 7.611], [0.906, 4.777, 3.676], [11.439, 2.735, 8.937]], "Te": [[2.292, 9.567, 9.441], [10.028, 2.783, 5.583], [6.567, 6.135, 1.074], [3.722, 4.333, 5.856], [9.166, 4.507, 2.241], [6.721, 8.21, 9.804], [7.595, 9.295, 2.418], [1.509, 1.082, 4.015], [2.068, 0.691, 7.33], [11.319, 11.407, 0.185], [3.362, 6.654, 2.191], [8.537, 4.828, 9.848], [2.769, 2.34, 10.677], [9.02, 11.489, 9.344], [10.482, 7.738, 3.794], [2.065, 9.733, 1.952], [6.681, 2.161, 11.44], [6.98, 2.794, 7.144], [4.716, 4.59, 9.113], [6.743, 5.29, 4.496], [0.088, 5.979, 7.424], [1.34, 9.117, 5.865], [4.917, 10.37, 0.54], [10.315, 8.114, 9.783], [4.881, 8.549, 5.073]]}}, "structure_relaxed_by_dft": {"cubic_cell_side_angstrom": 11.64, "positions_angstrom": {"Nb": [[8.703, 7.725, 6.735], [9.427, 0.965, 2.89], [6.269, 0.369, 4.931], [9.562, 11.09, 5.923], [4.31, 2.244, 2.325]], "O": [[7.428, 6.887, 5.545], [3.011, 8.448, 4.878], [2.017, 10.825, 5.25], [0.576, 6.605, 4.14], [6.891, 10.703, 1.463], [2.138, 5.297, 2.24], [0.31, 4.709, 8.672], [4.759, 10.653, 5.487], [5.193, 3.185, 7.844], [5.069, 8.715, 6.959], [10.157, 7.732, 5.324], [6.122, 2.247, 5.566], [9.217, 0.411, 7.379], [4.116, 3.526, 3.54], [4.293, 6.437, 0.779], [11.375, 9.772, 10.063], [0.321, 9.223, 3.878], [4.789, 0.634, 0.777], [8.705, 6.239, 1.349], [8.521, 8.832, 10.45], [2.817, 10.348, 0.29], [9.637, 11.349, 11.553], [9.651, 2.811, 3.618], [3.084, 4.1, 9.986], [9.248, 10.602, 3.03], [7.457, 7.436, 8.207], [4.307, 9.671, 2.255], [6.672, 10.055, 8.759], [8.189, 0.545, 4.697], [5.334, 3.036, 10.466], [7.37, 4.449, 6.325], [6.394, 0.148, 6.938], [9.783, 3.437, 9.553], [8.916, 5.454, 3.93], [1.839, 2.242, 8.456], [3.557, 5.122, 7.574], [6.403, 6.798, 3.132], [2.276, 5.029, 5.078], [2.059, 7.957, 1.669], [7.911, 3.8, 11.481], [0.895, 2.756, 10.777], [6.671, 10.046, 4.046], [2.252, 1.769, 5.661], [1.862, 11.441, 9.489], [5.53, 1.024, 3.413], [2.319, 9.644, 7.559], [2.991, 0.838, 2.993], [11.323, 4.192, 5.196], [11.205, 10.347, 6.245], [7.062, 6.295, 10.662], [11.062, 0.809, 1.884], [6.616, 8.143, 0.896], [8.427, 9.528, 6.114], [3.052, 2.815, 0.904], [8.281, 1.535, 1.715], [3.828, 0.441, 7.637], [10.809, 0.99, 9.51], [4.946, 5.739, 5.303], [7.241, 4.297, 8.853], [11.082, 4.968, 2.364], [7.928, 1.309, 9.759], [1.219, 2.836, 3.415], [0.435, 7.443, 8.652], [9.873, 6.145, 7.428], [5.891, 3.056, 1.486], [9.81, 8.714, 8.101], [10.638, 1.058, 5.005], [11.209, 2.468, 7.195], [4.205, 9.998, 9.373], [0.273, 9.926, 1.178]], "Ta": [[5.128, 10.557, 7.66], [0.951, 4.655, 3.662], [11.482, 2.805, 9.068]], "Te": [[2.332, 9.64, 9.494], [10.087, 2.843, 5.639], [6.656, 6.293, 1.11], [3.825, 4.257, 5.834], [9.25, 4.568, 2.298], [6.833, 8.332, 9.78], [7.722, 9.444, 2.595], [1.48, 0.976, 4.107], [1.956, 0.638, 7.453], [11.482, 11.512, 0.193], [3.397, 6.69, 2.354], [8.528, 4.918, 10.024], [2.766, 2.349, 10.724], [9.15, 11.612, 9.508], [10.841, 7.719, 3.591], [2.159, 9.853, 2.008], [6.702, 2.243, 11.58], [7.003, 2.832, 7.206], [4.756, 4.576, 9.151], [6.816, 5.391, 4.51], [0.148, 6.051, 7.396], [1.262, 9.21, 5.782], [5.036, 10.428, 0.638], [10.448, 8.185, 9.784], [4.871, 8.748, 5.048]]}}, "run_times": ["melt and quench on the learned potential PET-MAD-S 1.6 (with VASP's single points, to correct its pressure), 6 runs (96 to 103 atoms): 7,324 to 8,912 s each on 4 vCPUs (AMD EPYC).", "r²SCAN+rVV10 relaxation in VASP, 6 runs (96 to 103 atoms): 653 to 2,138 s each on 16 vCPUs (AMD EPYC, Intel Xeon).", "r²SCAN response to a field in VASP, 4 runs (96 to 103 atoms): 1,639 to 4,560 s each on 16 vCPUs (AMD EPYC, Intel Xeon).", "r²SCAN+rVV10 force constants in VASP, 4 runs (96 to 103 atoms): 557 to 1,108 s each on 16 vCPUs (AMD EPYC).", "r²SCAN+rVV10 elastic constants in VASP, 6 runs (96 to 103 atoms): 880 to 1,787 s each on 16 vCPUs (AMD EPYC).", "HSE06 levels in VASP, 4 runs (96 to 103 atoms): 172 to 364 s each on 16 vCPUs (AMD EPYC, Intel Xeon).", "r²SCAN optical spectrum in VASP, 4 runs (96 to 103 atoms): 481 to 1,072 s each on 16 vCPUs (AMD EPYC, Intel Xeon)."]}